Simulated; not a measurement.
{"formula": "MgSnF4", "space_group": "C2/c", "property": "electronic permittivity and Born charges", "method": {"name": "HSE06 perturbation theory, with the ions held, on the structure from r²SCAN", "program": "dft", "known_error": "In our tests of HSE06 on 19 crystals without moments, the electronic permittivity was typically 2% from the measured one, and at worst 35% too low."}, "notes": ["The indices and the reflectance, at normal incidence, hold well below the gap and above the vibrations, and the polarisability is by Clausius and Mossotti's relation. A single permittivity is a mean over directions, and the single index and the reflectance follow from the mean electronic permittivity. The principal indices are listed lowest first, and the birefringence is their spread.", "Tensors have x along a and y in the plane of a and b, and a Born tensor is that of the atom at its site's listed position, with a row for each direction of the field. An element's sites are numbered in the structure's order.", "The values leave out spin–orbit coupling.", "The remaining notes are on the crystal's structure and ground state.", "The gap of a halide in r²SCAN is typically 25 to 35% too narrow, by our tests."], "caution": "Some of these results are doubtful; see the notes after them.", "structure": {"cell": {"a": 11.641, "b": 5.588, "c": 5.428, "beta": 109.65}, "sites": [["Mg", "4e", 0, 0.1736, 0.25], ["Sn", "4c", 0.25, 0.25, 0], ["F", "8f", 0.1007, 0.0724, 0.6237], ["F", "8f", 0.1268, 0.399, 0.2451]], "relaxed_in": "r²SCAN", "starting_structure": "a calculated one from the Alexandria database"}, "values": {"electronic_permittivity": 2.75, "refractive_index": 1.66, "principal_refractive_indices": [1.612, 1.682, 1.684], "birefringence": 0.072, "reflectance_below_the_gap": 0.061, "electronic_polarisability_Å3_per_formula_unit": 7.32, "electronic_permittivity_tensor": [[2.63, 0, -0.08], [0, 2.83, 0], [-0.08, 0, 2.8]], "born_charges_e": [{"site": "Mg", "mean": 2.25, "tensor": [[2.64, 0, 0.18], [0, 2.0, 0], [0.16, 0, 2.1]]}, {"site": "Sn", "mean": 3.23, "tensor": [[2.88, -0.11, -0.21], [-0.3, 3.25, 0.37], [-0.19, 0.18, 3.54]]}, {"site": "F1", "mean": -1.37, "tensor": [[-1.29, -0.01, -0.28], [-0.01, -1.18, -0.42], [-0.31, -0.36, -1.62]]}, {"site": "F2", "mean": -1.37, "tensor": [[-1.47, -0.02, 0.29], [-0.1, -1.44, -0.59], [0.32, -0.57, -1.2]]}]}, "ground_state": {"method": "r²SCAN", "program": "dft", "energy_above_hull_meV_per_atom": 133, "magnetic_order": "none"}, "notes_on_the_results": {"notes": ["Those differ slightly, which adds to the error of any difference between the runs, and can by itself fail a check.", "The field's first k-mesh was too coarse, so HSE06's response is from a finer one.", "The structure's stability wasn't tested in HSE06. In r²SCAN a vibration at Γ is imaginary, at 113i cm⁻¹.", "The remaining notes are on the crystal's structure and ground state.", "Another structure of this formula, one from Alexandria in space group P-1, lies 105 meV per atom below the crystal."]}, "run_times": {"this_property": ["HSE06 single point (12 atoms, 16 k-points): 7 s on 16 vCPUs (Intel Xeon).", "HSE06 DFPT permittivity and Born charges with their ground state (12 atoms, 16 k-points): 7.5 min on 16 vCPUs (Intel Xeon).", "HSE06 DFPT permittivity and Born charges with their ground state (12 atoms, 60 k-points, further k-points of its own for the field's response): 69 s on 16 vCPUs (Intel Xeon).", "Together these used 2.3 vCPU-hours."]}}